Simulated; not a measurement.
{"formula": "K2Zr(BO3)2", "space_group": "R-3m", "property": "point defect", "of": {"defect": "Si on B's site"}, "method": {"name": "DD-RSH-CAM supercell at one k-point, with the atoms held where r²SCAN left them after a search in PBEsol, and corrected for its size", "program": "VASP 6.6.1, with our DFT code for the band gap and the permittivities, and pydefect 0.10.1 for the correction", "known_error": "Seventeen donors' levels were 0.19 eV from measured ones on average, but the six deeper than 0.1 eV were 0.4 off and the worst 1.7."}, "notes": ["Charges from +1 to −1 were calculated, in a supercell of 66 atoms whose images lie 10.0 Å apart. There, at one mean-value k-point, away from Γ, VASP relaxed eight defect structures with PBEsol, and then, with r²SCAN, the best at each charge that the defect held. A relaxation stops, often at its first step in the second functional, once it is predicted to gain under 4 meV more in the first or 8 meV in the second, and that gain is counted. One that runs out of steps may have up to 50 meV left. The size correction (after Kumagai and Oba) uses a static permittivity of 7.7 to 9.7 by axis.", "VASP then ran DD-RSH-CAM on three of the defect's structures and on the perfect cell, with the atoms held. Those are the states that were stable in r²SCAN or might become so, and the hybrid hasn't tested any other charge. The valence-band top is the perfect cell's highest level, moved by r²SCAN's step from its k-point to the true top, and the gap of 7.6 eV is DD-RSH-CAM's by our DFT code. DD-RSH-CAM's share of exact exchange falls from 100% at short range to 33% at long range, which is the inverse of the crystal's electronic permittivity, and is half way between at 0.3 Å. Where a band edge is made of d levels whose shell isn't full, DD-RSH-CAM's gap can be far too wide: by 1 to 3 eV in the monoxides from MnO to NiO (Liu et al., 2020, J. Phys.: Condens. Matter 32, 015502). In our tests it is 0.7 eV too wide in TiO₂, whose shell is empty, and in LiCoO₂, whose cobalt has no moment, it is 6.5 eV where HSE06 gives 4.2.", "Only the nearest neighbours are listed, so longer bonds may be left out.", "The remaining notes are on the crystal's structure and ground state.", "The gap in r²SCAN is typically 20 to 30% too narrow, by our tests."], "caution": "Some of these results are doubtful; see the notes after them.", "values": {"host_band_gap_eV": 7.6, "stable_charges": [1, -1], "further_charges_may_be_stable": true, "transition_levels": [{"charges": "+1/-1", "above_valence_band_eV": 4.75, "below_conduction_band_eV": 2.85}]}, "structure": {"cell": {"a": 5.297, "c": 17.456}, "sites": [["K", "6c", 0, 0, 0.21], ["Zr", "3a", 0, 0, 0], ["B", "6c", 0, 0, 0.404], ["O", "18h", 0.15, 0.85, 0.5955]], "relaxed_in": "r²SCAN", "starting_structure": "a measured one from the Crystallography Open Database"}, "ground_state": {"method": "r²SCAN", "program": "our DFT code", "energy_above_hull_meV_per_atom": 0, "magnetic_order": "none"}, "notes_on_the_results": {"notes": ["As the Fermi level rises through the gap, the defect's charge goes from +1 to −1. (+1/−1) lies 4.75 eV above the valence-band top and 2.85 eV below the conduction-band bottom. It takes more than one electron at once, but there the charge 0 lies 0.06 eV higher, so near that a negative U isn't shown.", "Counting from the valence-band top, the study from r²SCAN's energies, in HSE06's gap of 5.3 eV, has (+1/−1) at 3.12 eV. That puts (+1/−1) 2.17 eV below HSE06's conduction-band bottom.", "At a charge of +1, it has 3 O at 1.55 Å, where B had 3 O at 1.38 Å. At a charge of −1, it has 3 O at 1.64 Å, where B had 3 O at 1.38 Å, and lies 0.7 Å off the site.", "At a charge of 0, DD-RSH-CAM leaves a force of 0.9 eV/Å, net of any in the perfect cell, on an atom of a localised state that misses being stable by 0.06 eV, so that state might gain up to some tenths of an eV by relaxing."]}, "run_times": {"this_property": ["Our DFT code, r²SCAN DFPT permittivity and Born charges with their ground state (11 atoms, 108 k-points, further k-points of its own for the field's response): 9 s on 16 vCPUs (AMD EPYC).", "Our DFT code, RPA@r²SCAN dielectric matrix at one q-point with its ground state (11 atoms, 4 k-points, 1,269 empty bands, 150 eV screening cutoff): 6 s on 16 vCPUs (AMD EPYC).", "Our DFT code, DD-RSH-CAM single point (11 atoms, 50 k-points): 17 s on 16 vCPUs (Intel Xeon).", "Our DFT code, DD-RSH-CAM's screened stand-in single point with band energies (11 atoms, 50 k-points, bands at 1 k-point): 13 s on 16 vCPUs (AMD EPYC).", "Our DFT code, r²SCAN single point (11 atoms, 108 k-points): 6 s on 4 vCPUs (Intel Xeon).", "Our DFT code, HSE06 single point with band energies (11 atoms, 50 k-points, bands at 1 k-point): 9 s on 16 vCPUs (AMD EPYC).", "Our DFT code, r²SCAN single point with band energies (11 atoms, 196 k-points, bands at 4 k-points): 6 s on 4 vCPUs (Intel Xeon).", "Our DFT code, r²SCAN DFPT Γ-point phonons, permittivity and Born charges with their ground state (11 atoms, 108 k-points, further k-points of its own for the field's response): 14 s on 16 vCPUs (Intel Xeon).", "pydefect, finite-size charge corrections, 9 runs: 2 to 4 s each on 4 vCPUs (AMD EPYC), summing to 27 s.", "Its runs, timed or not, include those on the perfect crystal, and the semilocal search for the defect's structures."]}}